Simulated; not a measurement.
{"material": "amorphous Ge₂₇As₂₃Se₃₁S₁₉", "nominal_atomic_percent": {"As": 23.0, "Ge": 27.0, "S": 19.0, "Se": 31.0}, "how_its_cells_were_made": "A learned potential (a NEP) cooled 6 melts of about 100 atoms (starting temperature 1200 K) at 0.7 K/ps, under 0.3 GPa, and another, PET-MAD, annealed them. VASP, in r²SCAN+rVV10 without spin, then relaxed each glass's atoms and volume at 0 K. The melts were cooled under a load, which was chosen to bring six trial glasses near their measured densities. So fast a quench leaves more disorder than a real glass has, and the composition may really crystallise or unmix.", "cell": "Number 5 of 6. One cell's values scatter about the glass's.", "atoms_in_the_cell": {"As": 22, "Ge": 26, "S": 18, "Se": 30}, "structure": {"method": "A learned potential's quench, last relaxed in r²SCAN+rVV10 by our DFT code.", "cubic_cell_side_angstrom": 13.87, "positions_angstrom": {"As": [[1.25, 6.34, 12.06], [2.02, 10.34, 2.85], [12.27, 6.28, 10.16], [4.2, 5.99, 8.02], [3.01, 0.9, 13.62], [8.01, 8.31, 9.99], [2.68, 3.16, 7.2], [5.41, 11.06, 4.65], [3.71, 13.23, 6.76], [9.25, 2.02, 1.41], [13.34, 4.66, 11.72], [10.18, 12.87, 0.31], [6.97, 11.4, 6.55], [9.9, 1.92, 11.81], [7.88, 3.85, 0.49], [1.7, 8.73, 6.16], [4.61, 4.34, 6.14], [4.6, 10.9, 6.98], [1.81, 5.3, 8.06], [0.25, 9.36, 4.27], [6.08, 3.29, 2.1], [7.52, 1.49, 3.13]], "Ge": [[10.7, 3.66, 8.75], [13.01, 3.45, 6.02], [4.98, 4.42, 9.78], [7.35, 8.54, 3.48], [11.07, 12.92, 4.92], [2.18, 11.27, 11.61], [0.54, 11.86, 1.28], [10.73, 3.16, 2.98], [10.72, 2.68, 5.39], [5.34, 6.71, 12.54], [11.52, 6.95, 13.73], [5.88, 0.92, 8.52], [0.96, 8.01, 0.11], [8.78, 5.76, 1.73], [7.87, 9.08, 6.77], [2.67, 4.55, 12.92], [7.99, 0.28, 11.7], [10.17, 10.44, 2.71], [1.66, 6.33, 5.86], [5.27, 9.54, 11.78], [5.3, 1.45, 0.64], [0.21, 10.24, 9.09], [13.59, 11.38, 5.56], [12.82, 13.71, 10.36], [10.11, 11.95, 8.38], [0.78, 4.16, 3.21]], "S": [[9.46, 7.48, 0.49], [5.39, 8.8, 4.52], [11.39, 11.04, 6.15], [10.21, 5.29, 10.18], [13.18, 13.13, 4.18], [12.97, 7.79, 1.36], [3.86, 7.83, 11.3], [9.0, 8.35, 4.99], [6.48, 8.44, 13.32], [6.5, 3.04, 8.83], [6.6, 10.1, 10.08], [1.11, 13.2, 11.36], [9.53, 12.66, 3.43], [10.53, 5.38, 3.07], [13.84, 8.47, 7.57], [10.02, 1.7, 9.57], [6.92, 6.48, 2.72], [11.18, 10.95, 0.57]], "Se": [[4.28, 11.44, 12.76], [11.79, 8.08, 11.64], [11.71, 0.52, 12.66], [2.69, 8.33, 1.72], [10.3, 0.64, 6.5], [5.81, 0.59, 6.18], [2.66, 13.24, 1.52], [8.43, 12.08, 12.73], [4.43, 5.38, 0.4], [3.74, 0.1, 9.09], [1.24, 2.44, 5.31], [11.88, 4.63, 13.58], [13.06, 3.44, 8.4], [6.09, 1.56, 12.22], [0.5, 10.23, 13.05], [7.51, 13.34, 9.5], [12.93, 2.44, 2.57], [3.46, 5.58, 4.45], [9.59, 4.27, 6.75], [0.84, 12.13, 7.46], [7.19, 7.16, 8.03], [13.31, 5.65, 5.0], [1.64, 2.87, 0.38], [6.69, 5.35, 11.16], [3.23, 3.27, 10.95], [2.67, 10.13, 9.65], [11.5, 11.64, 10.28], [9.66, 9.36, 8.43], [6.26, 13.64, 2.03], [7.78, 10.24, 1.97]]}}, "density": {"method": "The volume that VASP's r²SCAN+rVV10 gave after the learned potential's quench.", "known_error": "It was about 4% under the measured density in 32 chalcogenide glasses and films.", "g_per_cm3": 4.03}, "thermal_conductivity": {"method": "Calculated by the harmonic theory of Allen and Feldman, in r²SCAN+rVV10 without spin, by our plane-wave PAW DFT code. That relaxed the cell's atoms again at its volume, to 0.003 eV/Å, and found its force constants by perturbation theory, at 300 eV and Γ. They were interpolated to 4×4×4 wavevectors, with the long-ranged forces of the Born charges. A mode's diffusivity sums its couplings to the others by the heat flux, and we gave that sum's delta function a Gaussian's standard deviation of 0.5 meV, which is four spacings of the lower half of the modes. The modes have Bose–Einstein statistics, and the structure is frozen at every temperature. Anharmonicity, the long free paths of sound waves, any electrons' heat and a film's interfaces are left out.", "known_error": "It usually reads low, and it failed its check on changes. For about 35 chalcogenide glasses and films at room temperature, it gave a median of about 0.75 of the measured value, and 0.6 to 1.15 for eight in ten. Most bulk selenides read about 0.7, as did Ge₂Sb₂Te₅, the best-measured film, while one laboratory's films and two Te-rich glasses mostly read high. It followed the changes among bulk Ge–Ga–Se glasses, but among like tellurides it did worse than assuming none. Other temperatures are unchecked, and many such glasses soften or crystallise below 600 K.", "at_300_k_w_per_m_k": 0.168, "along_x_y_and_z_at_300_k_w_per_m_k": [0.163, 0.169, 0.171], "by_temperature_w_per_m_k": {"100 K": 0.149, "150 K": 0.159, "200 K": 0.164, "250 K": 0.166, "300 K": 0.168, "400 K": 0.169, "500 K": 0.17, "600 K": 0.17}}, "dielectric_response": {"method": "Perturbation theory in r²SCAN+rVV10 by our DFT code, on one shifted k-point, with the ions' part from the harmonic modes at Γ. One soft mode can dominate that part in a cell.", "known_error": "These weren't checked against measurements, and defect levels in a quenched cell's gap can inflate them. In 99 chalcogenide cells the electronic constant was a median 6% above that of a method in VASP, and the static one 9%.", "electronic_dielectric_constant": 7.49, "static_dielectric_constant": 10.7, "mean_born_charges_e": {"As": 0.53, "Ge": 2.31, "S": -1.67, "Se": -1.39}}, "run_times": ["r²SCAN+rVV10 relaxation, perturbation theory with a field and Allen–Feldman sums in our DFT code (96 atoms): 740 s on 16 vCPUs (AMD EPYC)."]}